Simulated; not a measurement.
{"material": "Pd(111) on Zr-ended CaZrO₃(010) (orthorhombic perovskite structure)", "family": "metal films on oxides and halides", "design": {"metal": "Pd(111)", "substrate": "CaZrO3(010):Zr"}, "interface": "Pd(111) on Zr-ended CaZrO₃(010) (orthorhombic perovskite structure)", "metal_structure": "fcc", "model": "A clean film on a clean face, at 0 K. It is strained to a common cell with at least six of its atoms to a layer, and never to a smaller one or a multiple of that, even where the two lattices match, so it usually meets the face at many different sites. The work of adhesion is the work to part them, or twice the metal's surface energy if that is less. The contact angle follows from it by the Young–Dupré equation.", "method": "r²SCAN+rVV10 with PAW at 450 eV, in the DFT code. The learned potential PET-MAD searched for the face's reconstruction and the film's placing, and DFT relaxed the lowest that it found, with the ceramic's lower half held and the film's outer layers rigid. There is no dipole correction. Each material's crystal and surface energy, and an insulator's band edges, were calculated once beforehand, and aren't among this design's timed runs.", "check_against_measurements": {"summary": "The work of adhesion was compared with published wetting, mostly read at second hand (Harding 1970, Ogino 1973, Li 1992, Gladkikh 2015, and others). Nearly all is of liquid drops, whose works were divided by 0.78, the median ratio of the liquids' measured tensions to the calculated surface energies. On 46 pairs, changes were 0.73 J/m² off, against 0.84 for predicting none, but changes of substrate alone were no better than predicting none, and Fe, Co and Ni on silica came out about 1 J/m² too low. So the least change is supported only for a change of metal. A single contact angle, fitted to all pairs, does better, at 0.60. Pairs that reacted in the laboratory were left out, though some are allowed here, such as Ti on MgO. The angle was not scored, and the height and the barrier are unchecked. Three pairs that were found later, on Y₂O₃ and BaTiO₃, were missed by 0.4 to 0.6 J/m², and leave those figures nearly as they are. Only 16 of the listed crystals were compared, so the rest are unchecked, as are films of Sb, Bi and compounds.", "properties": {"work of adhesion": {"bar": "missed, with an error in a change of 0.73 J/m² where at most 0.45 was allowed, and 73% of signs right where 80% were needed", "least_change_taken_as_resolved": "0.8 J/m²"}}, "failed": {"a work of adhesion's change between two substrates": "an error in a change of 0.68 J/m², against a bar of 0.45 and 0.60 for predicting no change"}}, "warnings": ["This face's ending names its highest atoms, or an ionic crystal's highest cation, which needn't make up its whole outer plane."], "work_of_adhesion_J_per_m2": 1.56, "work_to_part_J_per_m2": 1.56, "work_to_part_before_sides_relax_J_per_m2": 1.9, "work_to_part_by_PET_MAD_J_per_m2": 1.14, "given_back_as_sides_relax_J_per_m2": {"film": 0.07, "ceramic": 0.26}, "contact_angle_degrees": 100, "metal_surface_energy_J_per_m2": 1.89, "ceramic_surface_energy_mean_of_both_faces_J_per_m2": 1.48, "first_layer_above_highest_ceramic_atom_angstrom": 2.07, "first_layer_to_nearest_ceramic_atom": {"Pd–Ca": {"least_angstrom": 4.34, "mean_angstrom": 4.69, "film_atoms": 14, "film_atoms_near_the_least": 7, "near_means_within_angstrom": 0.35}, "Pd–O": {"least_angstrom": 2.1, "mean_angstrom": 2.7, "film_atoms": 14, "film_atoms_near_the_least": 6, "near_means_within_angstrom": 0.35}, "Pd–Zr": {"least_angstrom": 2.7, "mean_angstrom": 3.0, "film_atoms": 14, "film_atoms_near_the_least": 9, "near_means_within_angstrom": 0.35}}, "in_the_top_angstrom_of_a_cell_of_the_bare_face": "4 O and 2 Zr", "area_angstrom2": 96.1, "film_principal_strains": [0.0673, -0.0195], "angle_as_laid_between_film_shortest_in_plane_bond_and_face_shortest_repeat_degrees": 0.0, "k_mesh": [5, 2, 1], "electron_barrier_with_HSE06_edges_eV": 2.97, "ceramic_HSE06_gap_on_its_mesh_eV": 5.66, "barrier_range_over_the_middle_atoms_eV": 0.15, "barrier_definition": "The bulk's HSE06 conduction edge, lined up on the electrostatic potential at the slab's middle atoms, less the slab's r²SCAN+rVV10 Fermi level. The range is the span of those atoms' line-ups. That span is between single sites of a thin, relaxed slab, and isn't the mean's error. In 173 test designs the innermost atoms alone moved the mean by at most about 0.25 eV.", "bulk_HSE06_and_r2SCAN_edges_seconds_on_16_CPUs": 69, "crystals": ["CaZrO₃ is indexed in Pnma, with a = 5.755 Å, b = 7.991 Å, c = 5.565 Å, as DFT relaxed it. It started from the Crystallography Open Database's entry 1532747, which PET-MAD relaxed first."], "structure_relaxed_by_PET_MAD": {"cell_angstrom": [[5.565, 0.0, 0.0], [0.0, 17.266, 0.0], [0.0, 0.0, 34.121]], "elements": ["Ca", "Ca", "Ca", "Ca", "Ca", "Ca", "O", "O", "O", "O", "O", "O", "O", "O", "O", "O", "O", "O", "Zr", "Zr", "Zr", "Zr", "Zr", "Zr", "O", "O", "O", "O", "O", "O", "Ca", "Ca", "Ca", "Ca", "Ca", "Ca", "O", "O", "O", "O", "O", "O", "O", "O", "O", "O", "O", "O", "Zr", "Zr", "Zr", "Zr", "Zr", "Zr", "O", "O", "O", "O", "O", "O", "Ca", "Ca", "Ca", "Ca", "Ca", "Ca", "O", "O", "O", "O", "O", "O", "O", "O", "O", "O", "O", "O", "Zr", "Zr", "Zr", "Zr", "Zr", "Zr", "O", "O", "O", "O", "O", "O", "Ca", "Ca", "Ca", "Ca", "Ca", "Ca", "O", "O", "O", "O", "O", "O", "O", "O", "O", "O", "O", "O", "Zr", "Zr", "Zr", "Zr", "Zr", "Zr", "O", "O", "O", "O", "O", "O", "Pd", "Pd", "Pd", "Pd", "Pd", "Pd", "Pd", "Pd", "Pd", "Pd", "Pd", "Pd", "Pd", "Pd", "Pd", "Pd", "Pd", "Pd", "Pd", "Pd", "Pd", "Pd", "Pd", "Pd", "Pd", "Pd", "Pd", "Pd", "Pd", "Pd", "Pd", "Pd", "Pd", "Pd", "Pd", "Pd", "Pd", "Pd", "Pd", "Pd", "Pd", "Pd", "Pd", "Pd", "Pd", "Pd", "Pd", "Pd", "Pd", "Pd", "Pd", "Pd", "Pd", "Pd", "Pd", "Pd"], "positions_angstrom": [[2.917, 0.357, 5.663], [2.917, 6.112, 5.663], [2.917, 11.867, 5.663], [5.43, 3.235, 5.663], [5.43, 8.99, 5.663], [5.43, 14.745, 5.663], [3.323, 2.582, 5.5], [3.323, 8.337, 5.5], [3.323, 14.093, 5.5], [5.023, 5.46, 5.5], [5.023, 11.215, 5.5], [5.023, 16.97, 5.5], [1.742, 4.65, 7.01], [1.742, 10.406, 7.01], [1.742, 16.161, 7.01], [1.04, 1.773, 7.01], [1.04, 7.528, 7.01], [1.04, 13.284, 7.01], [2.763, 2.894, 7.43], [2.763, 8.65, 7.43], [2.763, 14.405, 7.43], [0.019, 0.017, 7.43], [0.019, 5.772, 7.43], [0.019, 11.528, 7.43], [3.821, 1.076, 7.862], [3.821, 6.832, 7.862], [3.821, 12.587, 7.862], [4.525, 3.954, 7.862], [4.525, 9.709, 7.862], [4.525, 15.465, 7.862], [2.85, 5.451, 9.476], [2.85, 11.206, 9.476], [2.85, 16.962, 9.476], [5.496, 2.574, 9.476], [5.496, 8.329, 9.476], [5.496, 14.084, 9.476], [2.183, 3.121, 9.471], [2.183, 8.876, 9.471], [2.183, 14.632, 9.471], [0.599, 0.243, 9.471], [0.599, 5.999, 9.471], [0.599, 11.754, 9.471], [4.468, 4.028, 11.0], [4.468, 9.783, 11.0], [4.468, 15.539, 11.0], [3.879, 1.15, 11.0], [3.879, 6.906, 11.0], [3.879, 12.661, 11.0], [0.003, 17.264, 11.458], [0.003, 5.753, 11.458], [0.003, 11.509, 11.458], [2.779, 2.876, 11.458], [2.779, 8.631, 11.458], [2.779, 14.386, 11.458], [1.096, 1.729, 11.929], [1.096, 7.484, 11.929], [1.096, 13.24, 11.929], [1.687, 4.607, 11.929], [1.687, 10.362, 11.929], [1.687, 16.117, 11.929], [2.709, 0.299, 13.491], [2.704, 6.047, 13.497], [2.707, 11.8, 13.502], [0.078, 3.174, 13.497], [0.077, 8.921, 13.507], [0.072, 14.685, 13.487], [3.387, 2.638, 13.46], [3.378, 8.381, 13.479], [3.387, 14.134, 13.455], [4.966, 5.519, 13.473], [4.964, 11.248, 13.464], [4.959, 17.019, 13.455], [1.672, 4.575, 15.002], [1.674, 10.326, 15.027], [1.668, 16.083, 14.98], [1.113, 1.7, 15.004], [1.115, 7.452, 15.028], [1.106, 13.204, 14.986], [2.797, 2.877, 15.471], [2.795, 8.627, 15.491], [2.785, 14.385, 15.455], [5.557, -0.005, 15.46], [5.561, 5.746, 15.488], [5.55, 11.512, 15.471], [3.859, 1.114, 15.881], [3.871, 6.878, 15.952], [3.843, 12.617, 15.878], [4.5, 3.99, 15.904], [4.492, 9.744, 15.918], [4.485, 15.502, 15.877], [2.874, 5.484, 17.603], [2.845, 11.235, 17.535], [2.86, 16.989, 17.521], [5.507, 2.589, 17.532], [5.489, 8.342, 17.555], [5.478, 14.128, 17.527], [2.212, 3.087, 17.48], [2.191, 8.866, 17.528], [2.184, 14.631, 17.46], [0.586, 0.203, 17.467], [0.595, 5.962, 17.509], [0.578, 11.775, 17.477], [4.406, 4.125, 18.936], [4.411, 9.917, 18.943], [4.375, 15.66, 18.903], [3.984, 1.251, 18.893], [4.012, 7.047, 19.012], [3.918, 12.791, 18.894], [0.003, 17.234, 19.442], [0.037, 5.691, 19.486], [-0.003, 11.54, 19.448], [2.802, 2.814, 19.448], [2.808, 8.646, 19.494], [2.764, 14.382, 19.43], [1.022, 1.804, 19.747], [1.144, 7.47, 19.852], [0.924, 13.46, 19.737], [1.792, 4.632, 19.776], [1.759, 10.542, 19.788], [1.804, 16.264, 19.746], [5.092, 4.088, 21.944], [7.879, 4.254, 21.853], [6.798, 6.743, 21.913], [5.593, 9.086, 22.0], [9.594, 6.581, 21.967], [8.446, 9.014, 22.146], [7.294, 11.373, 21.852], [6.073, 13.873, 21.812], [10.007, 11.5, 22.021], [8.862, 13.935, 22.058], [7.583, 16.415, 21.848], [6.392, 1.679, 21.855], [10.346, 16.373, 21.998], [9.19, 1.635, 21.973], [4.972, 2.485, 24.177], [7.735, 2.534, 24.13], [6.506, 5.0, 24.134], [5.332, 7.436, 24.189], [9.292, 4.93, 24.147], [8.121, 7.389, 24.234], [6.954, 9.913, 24.223], [5.797, 12.387, 24.148], [9.774, 9.922, 24.244], [8.52, 12.346, 24.192], [7.352, 14.854, 24.143], [6.166, 17.33, 24.131], [10.184, 14.815, 24.202], [8.912, 17.274, 24.16], [4.734, 0.898, 26.374], [7.516, 0.898, 26.374], [6.324, 3.364, 26.374], [5.131, 5.831, 26.374], [9.106, 3.364, 26.374], [7.913, 5.831, 26.374], [6.721, 8.298, 26.374], [5.528, 10.764, 26.374], [9.503, 8.298, 26.374], [8.311, 10.764, 26.374], [7.118, 13.231, 26.374], [5.926, 15.697, 26.374], [9.901, 13.231, 26.374], [8.708, 15.697, 26.374], [4.998, 4.186, 28.621], [7.781, 4.186, 28.621], [6.588, 6.653, 28.621], [5.396, 9.12, 28.621], [9.371, 6.653, 28.621], [8.178, 9.12, 28.621], [6.986, 11.586, 28.621], [5.794, 14.053, 28.621], [9.768, 11.586, 28.621], [8.576, 14.053, 28.621], [7.383, 16.519, 28.621], [6.191, 1.72, 28.621], [10.166, 16.519, 28.621], [8.973, 1.72, 28.621]]}, "structure_relaxed_by_DFT": {"cell_angstrom": [[5.565, 0.0, 0.0], [0.0, 17.266, 0.0], [0.0, 0.0, 34.121]], "elements": ["Ca", "Ca", "Ca", "Ca", "Ca", "Ca", "O", "O", "O", "O", "O", "O", "O", "O", "O", "O", "O", "O", "Zr", "Zr", "Zr", "Zr", "Zr", "Zr", "O", "O", "O", "O", "O", "O", "Ca", "Ca", "Ca", "Ca", "Ca", "Ca", "O", "O", "O", "O", "O", "O", "O", "O", "O", "O", "O", "O", "Zr", "Zr", "Zr", "Zr", "Zr", "Zr", "O", "O", "O", "O", "O", "O", "Ca", "Ca", "Ca", "Ca", "Ca", "Ca", "O", "O", "O", "O", "O", "O", "O", "O", "O", "O", "O", "O", "Zr", "Zr", "Zr", "Zr", "Zr", "Zr", "O", "O", "O", "O", "O", "O", "Ca", "Ca", "Ca", "Ca", "Ca", "Ca", "O", "O", "O", "O", "O", "O", "O", "O", "O", "O", "O", "O", "Zr", "Zr", "Zr", "Zr", "Zr", "Zr", "O", "O", "O", "O", "O", "O", "Pd", "Pd", "Pd", "Pd", "Pd", "Pd", "Pd", "Pd", "Pd", "Pd", "Pd", "Pd", "Pd", "Pd", "Pd", "Pd", "Pd", "Pd", "Pd", "Pd", "Pd", "Pd", "Pd", "Pd", "Pd", "Pd", "Pd", "Pd", "Pd", "Pd", "Pd", "Pd", "Pd", "Pd", "Pd", "Pd", "Pd", "Pd", "Pd", "Pd", "Pd", "Pd", "Pd", "Pd", "Pd", "Pd", "Pd", "Pd", "Pd", "Pd", "Pd", "Pd", "Pd", "Pd", "Pd", "Pd"], "positions_angstrom": [[2.917, 0.357, 5.663], [2.917, 6.112, 5.663], [2.917, 11.867, 5.663], [5.43, 3.235, 5.663], [5.43, 8.99, 5.663], [5.43, 14.745, 5.663], [3.323, 2.582, 5.5], [3.323, 8.337, 5.5], [3.323, 14.093, 5.5], [5.023, 5.46, 5.5], [5.023, 11.215, 5.5], [5.023, 16.97, 5.5], [1.742, 4.65, 7.01], [1.742, 10.406, 7.01], [1.742, 16.161, 7.01], [1.04, 1.773, 7.01], [1.04, 7.528, 7.01], [1.04, 13.284, 7.01], [2.763, 2.894, 7.43], [2.763, 8.65, 7.43], [2.763, 14.405, 7.43], [0.019, 0.017, 7.43], [0.019, 5.772, 7.43], [0.019, 11.528, 7.43], [3.821, 1.076, 7.862], [3.821, 6.832, 7.862], [3.821, 12.587, 7.862], [4.525, 3.954, 7.862], [4.525, 9.709, 7.862], [4.525, 15.465, 7.862], [2.85, 5.451, 9.476], [2.85, 11.206, 9.476], [2.85, 16.962, 9.476], [5.496, 2.574, 9.476], [5.496, 8.329, 9.476], [5.496, 14.084, 9.476], [2.183, 3.121, 9.471], [2.183, 8.876, 9.471], [2.183, 14.632, 9.471], [0.599, 0.243, 9.471], [0.599, 5.999, 9.471], [0.599, 11.754, 9.471], [4.468, 4.028, 11.0], [4.468, 9.783, 11.0], [4.468, 15.539, 11.0], [3.879, 1.15, 11.0], [3.879, 6.906, 11.0], [3.879, 12.661, 11.0], [0.003, 17.264, 11.458], [0.003, 5.753, 11.458], [0.003, 11.509, 11.458], [2.779, 2.876, 11.458], [2.779, 8.631, 11.458], [2.779, 14.386, 11.458], [1.096, 1.729, 11.929], [1.096, 7.484, 11.929], [1.096, 13.24, 11.929], [1.687, 4.607, 11.929], [1.687, 10.362, 11.929], [1.687, 16.117, 11.929], [2.702, 0.302, 13.466], [2.698, 6.049, 13.468], [2.7, 11.804, 13.476], [0.083, 3.177, 13.47], [0.082, 8.923, 13.477], [0.076, 14.688, 13.462], [3.391, 2.642, 13.465], [3.383, 8.385, 13.482], [3.39, 14.138, 13.46], [4.96, 5.523, 13.477], [4.957, 11.252, 13.469], [4.952, 17.025, 13.459], [1.676, 4.594, 15.001], [1.679, 10.343, 15.027], [1.671, 16.1, 14.982], [1.105, 1.718, 15.005], [1.104, 7.47, 15.027], [1.097, 13.22, 14.99], [2.795, 2.882, 15.45], [2.794, 8.628, 15.468], [2.784, 14.389, 15.437], [5.553, -0.001, 15.441], [5.558, 5.75, 15.465], [5.548, 11.513, 15.451], [3.874, 1.14, 15.902], [3.884, 6.9, 15.964], [3.86, 12.644, 15.898], [4.478, 4.017, 15.924], [4.47, 9.77, 15.937], [4.464, 15.528, 15.895], [2.886, 5.472, 17.56], [2.852, 11.222, 17.493], [2.866, 16.977, 17.486], [5.492, 2.576, 17.496], [5.476, 8.333, 17.518], [5.467, 14.114, 17.485], [2.19, 3.093, 17.47], [2.172, 8.858, 17.514], [2.163, 14.629, 17.451], [0.6, 0.207, 17.458], [0.612, 5.966, 17.499], [0.598, 11.77, 17.47], [4.414, 4.109, 18.927], [4.411, 9.899, 18.929], [4.382, 15.643, 18.886], [3.971, 1.238, 18.889], [4.0, 7.028, 18.999], [3.913, 12.773, 18.876], [0.004, 17.221, 19.403], [0.04, 5.687, 19.44], [-0.006, 11.527, 19.405], [2.788, 2.811, 19.403], [2.793, 8.638, 19.448], [2.76, 14.371, 19.388], [1.017, 1.803, 19.732], [1.123, 7.484, 19.848], [0.931, 13.44, 19.736], [1.799, 4.643, 19.779], [1.752, 10.523, 19.786], [1.8, 16.253, 19.732], [5.136, 4.112, 21.92], [7.918, 4.248, 21.829], [6.817, 6.75, 21.881], [5.62, 9.12, 21.934], [9.621, 6.603, 21.92], [8.462, 9.037, 22.115], [7.346, 11.422, 21.817], [6.08, 13.912, 21.779], [10.057, 11.548, 22.007], [8.867, 13.976, 22.038], [7.618, 16.447, 21.812], [6.406, 1.683, 21.822], [10.384, 16.423, 21.984], [9.208, 1.667, 21.952], [4.976, 2.504, 24.139], [7.738, 2.544, 24.085], [6.523, 5.015, 24.09], [5.34, 7.453, 24.141], [9.3, 4.94, 24.109], [8.124, 7.39, 24.179], [6.955, 9.926, 24.166], [5.822, 12.401, 24.117], [9.782, 9.931, 24.191], [8.526, 12.344, 24.144], [7.355, 14.866, 24.102], [6.183, 17.352, 24.097], [10.196, 14.824, 24.153], [8.911, 17.279, 24.118], [4.723, 0.898, 26.311], [7.506, 0.898, 26.311], [6.313, 3.365, 26.311], [5.121, 5.831, 26.311], [9.096, 3.365, 26.311], [7.903, 5.831, 26.311], [6.711, 8.298, 26.311], [5.518, 10.764, 26.311], [9.493, 8.298, 26.311], [8.301, 10.764, 26.311], [7.108, 13.231, 26.311], [5.916, 15.697, 26.311], [9.891, 13.231, 26.311], [8.698, 15.697, 26.311], [4.988, 4.187, 28.558], [7.771, 4.187, 28.558], [6.578, 6.653, 28.558], [5.386, 9.12, 28.558], [9.361, 6.653, 28.558], [8.168, 9.12, 28.558], [6.976, 11.586, 28.558], [5.783, 14.053, 28.558], [9.758, 11.586, 28.558], [8.566, 14.053, 28.558], [7.373, 16.52, 28.558], [6.181, 1.72, 28.558], [10.156, 16.52, 28.558], [8.963, 1.72, 28.558]]}, "run_times": ["search of a film's placings with PET-MAD (176 atoms): 130 s on 16 vCPUs (AMD EPYC).", "r²SCAN+rVV10 relaxation of a slab, 5 runs (56 to 176 atoms): 76 to 1,740 s each on 16 vCPUs (AMD EPYC, Intel Xeon).", "r²SCAN+rVV10 levels of a slab (176 atoms): 181 s on 16 vCPUs (AMD EPYC)."]}